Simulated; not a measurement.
{"formula": "CeS4Cl4", "space_group": "P-1", "property": "magnetic ground state among collinear orders", "method": {"name": "r²SCAN+rVV10", "program": "dft", "known_error": "On compounds of Ce, Yb and the actinides in our tests, it told rightly whether a magnet has a net moment or is an antiferromagnet in 29 of 41, and gave moments to 30 of 43 that have no magnetic order. Its competing phases and elements may have used any of our builds. Put on one zero, their energies agreed within 0.13 meV per atom in nine of ten, but about one magnetic run in fifty ended in another state."}, "notes": ["The moments are spins alone, and a site's is that within a sphere whose radius is about 0.4 of its atom's shortest bond.", "The polarisation is averaged over about 0.1 eV.", "r²SCAN leaves the 4f electron of trivalent Ce at the Fermi level, which can make an insulator a metal. A partly filled 4f shell has several states in r²SCAN, and a calculation can end in one that is up to 0.1 eV per atom above the lowest.", "Without a U, r²SCAN+rVV10 can turn an insulating oxide or halide with moments into a metal.", "r²SCAN+rVV10 can give a metal moments that are too large, or that the real one lacks, and can choose the wrong order.", "The moment on Ce is the spin alone, without the orbital moment, which opposes the spin and is usually larger."], "caution": "Some of these results are doubtful; see the notes after them.", "structure": {"cell": {"a": 4.018, "b": 6.817, "c": 9.269, "alpha": 82.87, "beta": 86.52, "gamma": 74.55}, "sites": [["Ce", "1a", 0, 0, 0], ["S", "2i", 0.2828, 0.5454, 0.6522], ["S", "2i", 0.4198, 0.3018, 0.4393], ["Cl", "2i", 0.0269, 0.8811, 0.2756], ["Cl", "2i", 0.3695, 0.271, 0.0374]], "relaxed_in": "r²SCAN+rVV10", "starting_structure": "a calculated one from the Alexandria database"}, "values": {"magnetic_order": "ferromagnetic", "kind_of_order_is_decided_in_this_method": false, "net_moment_μB_per_formula_unit": 0.47, "magnetisation_T": 0.023, "site_moments_μB": {"Ce": 0.49}, "spin_polarisation_at_fermi_level_percent": 67, "list_of_orders": [{"order": "spins opposed in none of the Ce–Ce pairs at 3.98 Å, all at 6.83 Å and all at 9.31 Å", "energy_meV_per_magnetic_atom": -1.0}, {"order": "parallel spins", "energy_meV_per_magnetic_atom": 0}, {"order": "spins opposed in none of the Ce–Ce pairs at 3.98 Å, none at 6.83 Å and all at 9.31 Å", "energy_meV_per_magnetic_atom": 0.0}, {"order": "spins opposed in none of the Ce–Ce pairs at 3.98 Å, all at 6.83 Å and none at 9.31 Å", "energy_meV_per_magnetic_atom": 0.1}, {"order": "spins opposed in all of the Ce–Ce pairs at 3.98 Å, none at 6.83 Å and none at 9.31 Å", "energy_meV_per_magnetic_atom": 2.5}]}, "ground_state": {"method": "r²SCAN+rVV10", "program": "dft", "energy_above_hull_meV_per_atom": 109}, "notes_on_the_results": {"notes": ["By their coarse meshes of k-points, the list's energies can be several meV off.", "The magnetic order is undecided, since the lowest states are too close to rank with confidence. One of them has opposed spins and no net moment, and the values are for another.", "This is the lowest state found from 13 collinear starts. The list's distances and energies, per Ce, are from rougher runs with fewer k-points, on the structure relaxed from parallel spins. With the two compared states relaxed and with the full k-points, the best other state (spins opposed in none of the pairs at 3.98 Å, none at 6.83 Å and all at 9.31 Å) lies within 0.1 meV per Ce of it. The list leaves out further states, from +2.5 up."]}}